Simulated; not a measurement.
{"reaction": "[CeF₄(H₂O)₄] ⇌ [CeF₄(OH)(H₂O)₂]⁻ + H₂O + H⁺", "what": "Loss of a proton from Ce(IV) with 4 × fluoride, at a net charge of 0", "ligand": {"name": "fluoride", "as_a_neutral_molecule": "HF", "SMILES_without_its_movable_protons,_and_with_its_donors_numbered": "[F-:1]"}, "about": "An equilibrium in water at 25 °C and infinite dilution, of the sort that decides what wet etches, cleans and polishes dissolve and keep in solution. A complex here has one central atom, and is given in its lowest form found, with whatever number of bound waters that has. Ions and ligands are crossed to fill series, so many of these species would really precipitate, polymerise or react further, or form too slowly to be seen, and none of that is considered.", "series": ["Loss of a proton from M(IV) with 4 × fluoride, at a net charge of 0", "Loss of a proton from Ce(IV) with 4 × L, at a net charge of 0", "Loss of a proton from Ce(IV) with n × fluoride, at a net charge of +4 − n", "Loss of a proton from Ce(IV) with 4 × fluoride, at a net charge of q"], "method": {"solvent": "There are two models of the water, both inside a continuum. The fuller one gives each solute 12 explicit outer waters, beyond any that are bound to its centre. The other has no outer waters. The continuum has no hydrogen bonds, and hydrates small or highly charged ions too weakly, so without outer waters a reaction that neutralises charge is often too favourable by many powers of ten.", "structures": "The learned potential OrbMol-v2, with a cheap continuum and corrections from DFT, searched the number of bound waters, the donors, the protons' places, the shape and the conformation. The lowest forms were then relaxed in B3LYP-D4 by PySCF, in C-PCM water with SMD's radii, with def2-SVP on H to F, def2-TZVP on heavier atoms (less the main groups' f functions), and diffuse functions on N, chalcogens and halogens. They were ranked by their free energy in ωB97M-V, the main method, less 8 kJ/mol for each bound water, which is our estimate of its gain from outer waters. The lowest was given outer waters, as were any close second and any likely form with one or two more bound waters, which may last only among outer ones. The lowest of those was then taken, by that method and the potential's vibrations, or by DFT's own where those were in doubt. It's used in every method. The model with no outer waters uses the form from which that cluster was begun, which needn't be its own lowest. Except under its clusters, a species is described below as it is with no outer waters.", "outer_waters": "The learned potential searched about 250 arrangements of the outer waters on that form, and B3LYP-D4 relaxed the whole of the likeliest cluster in which the solute keeps its protons and ligands. Its vibrations are from one-sided differences of DFT's forces, less the potential's estimate of their anharmonic error. A solute X has the chemical potential of X(H₂O)₁₂, less that of (H₂O)₁₂ at a twelfth of the liquid's concentration. One minimum so stands for the liquid's many arrangements. Bound waters may come off as it relaxes, which leaves more than 12 outer ones, and those further ones are subtracted at water's own chemical potential. The solute's conformation isn't searched again among the waters, so it may keep an inner hydrogen bond that they would really open. A free ligand, or an ion with only water's ligands, usually has the mean of two or three independent searches. Any CCSD(T) value with outer waters is ωB97M-V's, plus what CCSD(T) changes in the reaction without them, in which each proton is for this counted as H₃O⁺ less H₂O. There is none if a species has another form among the waters.", "free_energies": "All methods share the terms for nuclear motion: a rigid rotor with B3LYP-D4's unscaled harmonic vibrations, from differences of its forces, with Grimme's free-rotor entropy for modes under about 100 cm⁻¹. Small imaginary wavenumbers, which waters' nearly free turns often give, count as real. The terms include the spin's multiplicity and the symmetry number, which for a complex and its clusters is that of its donors on the nearest ideal polyhedron, halved if it's chiral and its ligand isn't. A linear complex has the whole molecule's, if that is larger. Other forms, conformers and orbital degeneracy aren't counted. Solutes are at 1 mol/L, and water is the pure liquid.", "stand_ins": "So it searched again, with a closed-shell element standing in for the centre, for the forms and outer waters of [CeF₄(H₂O)₄], and for the forms and outer waters of [CeF₄(OH)(H₂O)₂]⁻. DFT relaxed both results with the real element, and the second was taken if it was clearly lower or a new form.", "energies": "Final energies are single points by PySCF, in the def2-TZVPD basis with density fitting, in SMD's continuum of water at 25 °C, with SMD18's radii for Br and I and at least 2 Å for each metal. Elements past Kr have def2's scalar-relativistic core potentials, and there is no other relativity, no spin–orbit coupling and no counterpoise correction. The second continuum is C-PCM, with 1.2 times the van der Waals radii (1.32 Å for H, and at least 2.4 Å for metals) and no surface tensions. The values in a vacuum are on the same structures. There most ions with two or more negative charges don't bind their last electrons, which only the basis holds in. Ce has def2-TZVP, with no diffuse functions.", "water": "With outer waters, a water molecule's chemical potential is the step from (H₂O)₁₂ to (H₂O)₁₃, by the means of about 16 searches of each. Without them, it's that of one molecule in the continuum, at 55.34 mol/L.", "protons": "With outer waters, the proton's chemical potential is calculated, as the step from (H₂O)₁₂ to H⁺(H₂O)₁₂. Without them it isn't calculated: its hydration free energy is −1112.5 kJ/mol, which Tissandier and colleagues derived from measurements (as given by Kelly, Cramer and Truhlar, J. Phys. Chem. B 111, 408).", "properties": "Charges, spins and Wiberg's bond orders are of ωB97M-V's orbitals in SMD, in intrinsic atomic orbitals that are built on the free atoms' Hartree–Fock orbitals. The frontier levels are that calculation's too, where the lowest empty one is often a diffuse state, and the dipole is about the centre of mass.", "tests": "Of 464 species that were searched again with twice the starts, 13 came out over 14 kJ/mol lower with outer waters, which is 2.5 powers of ten in a constant, and 13 as much higher. The largest fall was 25 kJ/mol. Of 925 searches of outer waters on ions that had several, 1 ended over 25 kJ/mol above their middle one, or the lower of two. Such a stray is left out, but wouldn't be noticed in a complex with a ligand, which nearly always has only one. In 189 reactions with no outer waters, ωB97M-V/def2-QZVPPD was 2.9 kJ/mol from the main method on average (4.2% of their free energies' mean size). In 189 reactions with no outer waters, ωB97M-V by Psi4 was 0.9 kJ/mol from the main method on average (1.3% of their free energies' mean size).", "runs": "The runs below include those on rival forms, whose warnings needn't apply to the forms that are used."}, "results": [{"model": "with 12 outer waters", "equation": "[CeF₄(H₂O)₄] ⇌ [CeF₄(OH)(H₂O)₂]⁻ + H₂O + H⁺", "known_error": "Against 183 pKa values of complexes and oxoacids that were measured, or follow from measured constants, ωB97M-V's values with 12 outer waters were 1.6 powers of ten off on average (26% of their mean size), with a mean error of −0.3. The other methods' average misses were: PBE0-D3(BJ) 2.2, r²SCAN-D4 2.6, CCSD(T) 2.1 (on 81). Between like-charged cases that differ only in the ion or the ligand, the 1548 changes were off by 55% of their measured mean size, and 90% of the 1221 of a power of ten or more had the right sign. Within one oxidation state, the 563 changes were off by 80% of their measured mean size, and 85% of the 362 of a power of ten or more had the right sign. The check of ωB97M-V, whose marks were 2 powers of ten, 50% and 85%, was missed. For the 50 with this case's charges, the mean error was −1.0, with a standard deviation of 2.2. Too few have this ion or this ligand to give an error for those.", "scatter": "Independent searches of one solute's outer waters scatter by about 6 kJ/mol, which here is a standard deviation of about 1.4 in the value.", "pKa": {"ωB97M-V": 6.7, "PBE0-D3(BJ)": 4.0, "r²SCAN-D4": 4.8}, "agreement": "The 3 methods agree in sign, and span 2.7, or 40% of ωB97M-V's value. They share the structures and the model of the water, whose errors aren't in that spread."}, {"model": "with no outer waters", "equation": "[CeF₄(H₂O)₄] ⇌ [CeF₄(OH)(H₂O)₂]⁻ + H₂O + H⁺", "known_error": "Against 184 pKa values of complexes and oxoacids that were measured, or follow from measured constants, ωB97M-V's values with no outer waters were 3.7 powers of ten off on average (61% of their mean size), with a mean error of −1.6. The other methods' average misses were: PBE0-D3(BJ) 3.7, r²SCAN-D4 3.6, LC-ωPBE-D3(BJ) 3.8, CCSD(T) 4.3 (on 98). Between like-charged cases that differ only in the ion or the ligand, the 1583 changes were off by 91% of their measured mean size, and 87% of the 1256 of a power of ten or more had the right sign. Within one oxidation state, the 564 changes were off by 118% of their measured mean size, and 85% of the 363 of a power of ten or more had the right sign. The check of ωB97M-V, whose marks were 2 powers of ten, 50% and 85%, was missed. For the 51 with this case's charges, the mean error was −1.4, with a standard deviation of 3.9. Too few have this ion or this ligand to give an error for those.", "pKa": {"ωB97M-V": 5.7, "PBE0-D3(BJ)": 7.1, "r²SCAN-D4": 7.0, "LC-ωPBE-D3(BJ)": 7.2}, "agreement": "The 4 methods agree in sign, and span 1.5, or 26% of ωB97M-V's value. They share the structures and the model of the water, whose errors aren't in that spread.", "in_another_continuum": {"ωB97M-V in C-PCM": 5.3}}], "free_energy's_parts_kJ_per_mol": {"ωB97M-V energy in a vacuum": 1413.7, "ωB97M-V SMD solvation": -184.8, "the protons' cited hydration": -1112.5, "B3LYP-D4 nuclear motion, with spin and symmetry": -83.7, "total with no outer waters": 32.7, "ωB97M-V change to the model with outer waters": 5.4, "total with 12 outer waters": 38.1}, "species": [{"species": "[CeF₄(H₂O)₄]", "spin": "singlet", "coordination_number": 8, "shape": "dodecahedral", "bonds_to_the_centre": [{"donor": "F", "B3LYP-D4_lengths_Å": [2.135, 2.135, 2.138, 2.14], "ωB97M-V_bond_orders": [0.86, 0.86, 0.86, 0.85]}, {"donor": "H₂O", "B3LYP-D4_lengths_Å": [2.613, 2.617, 2.618, 2.635], "ωB97M-V_bond_orders": [0.28, 0.28, 0.28, 0.27]}], "ωB97M-V_charges_e": {"Ce": 1.35, "F, on average": -0.49, "H₂O, on average": 0.16}, "most_positive_proton": {"on": "O", "ωB97M-V_charge_e": 0.427, "B3LYP-D4_bond_length_Å": 0.971}, "ωB97M-V_levels_eV": {"highest filled": -11.974, "lowest empty": -1.209}, "ωB97M-V_dipole_D": 5.56, "ωB97M-V_SMD_solvation_energy_kJ_per_mol": -171.0, "B3LYP-D4_zero_point_energy_kJ_per_mol": 265.2, "symmetry_number": 4, "searched": {"relaxations by the learned potential": 528, "constitutions ranked by DFT": 29, "forms that DFT began to relax": 18}, "other_forms": [{"form": "[CeF₄(H₂O)₃]", "spin": "singlet", "shape": "pentagonal bipyramidal", "donors": {"F": 4, "H₂O": 3}, "free_energy_above_it_with_no_outer_waters_kJ_per_mol": {"ωB97M-V": -3.6, "PBE0-D3(BJ)": -10.4, "r²SCAN-D4": -2.3, "LC-ωPBE-D3(BJ)": -12.2}}, {"form": "[CeF₄(H₂O)₂]", "spin": "singlet", "shape": "octahedral", "donors": {"F": 4, "H₂O": 2}, "free_energy_above_it_with_no_outer_waters_kJ_per_mol": {"ωB97M-V": -8.4, "PBE0-D3(BJ)": -21.2, "r²SCAN-D4": -4.9, "LC-ωPBE-D3(BJ)": -25.4}}], "B3LYP-D4_harmonic_wavenumbers_cm⁻¹": "50 60 71 79 89 100 102 110 114 130 133 143 147 151 161 166 181 190 194 213 216 320 342 352 372 387 410 412 452 457 461 466 477 1564 1568 1570 1573 3747 3757 3759 3760 3828 3835 3837 3839", "B3LYP-D4_atoms_Å": "Ce 0.000 0.000 0.000; F -1.895 0.118 -0.982; F 0.880 1.235 -1.503; F -0.238 -2.041 0.595; F 1.144 0.755 1.637; O 0.347 -1.496 -2.141; O -1.657 -0.126 2.022; O 2.433 -0.938 -0.237; O -0.939 2.378 0.539; H -0.905 2.634 1.474; H 2.738 -1.426 0.545; H 0.217 -1.023 -2.979; H -2.219 -0.916 1.982; H 2.417 -1.591 -0.956; H -2.273 0.623 2.071; H -1.868 2.489 0.279; H -0.250 -2.260 -2.186", "forms_compared_with_outer_waters": {"about": "Each is from its own search, and as DFT left it. Their free energies are by ωB97M-V and the learned potential's vibrations, and are unsure by about 10 kJ/mol. ", "forms": [{"form": "[CeF₄(H₂O)₄]", "spin": "singlet", "shape": "dodecahedral", "donors": {"F": 4, "H₂O": 4}, "free_energy_kJ_per_mol": 0}, {"form": "[CeF₄(H₂O)₂]", "spin": "singlet", "shape": "octahedral", "donors": {"F": 4, "H₂O": 2}, "free_energy_kJ_per_mol": 36}]}, "its_clusters_with_outer_waters": [{"hydrogen_bonds_given_to_the_outer_waters": 7, "hydrogen_bonds_taken_from_them": 7, "ωB97M-V_charge_on_them_e": 0.14, "B3LYP-D4_bonds_to_the_centre_Å": {"F": [2.115, 2.155, 2.168, 2.26], "H₂O": [2.513, 2.558, 2.576, 2.61]}, "ωB97M-V_chemical_potential_less_that_with_no_outer_waters_kJ_per_mol": -8.9}], "the_first_cluster's_B3LYP-D4_atoms_Å": "Ce 0.000 0.000 0.000; F -1.482 0.194 -1.695; F 1.570 1.157 -0.915; F -0.559 -2.000 0.402; F 0.466 0.841 1.943; O 0.909 -1.418 -1.949; O -2.232 0.080 1.152; O 2.092 -1.114 0.960; O -0.775 2.488 -0.142; H -0.281 3.005 0.541; H 2.557 -1.740 0.346; H 1.228 -0.817 -2.665; H -2.841 -0.671 0.925; H 2.763 -0.481 1.258; H -2.747 0.901 0.988; H -1.732 2.594 0.082; H 0.266 -2.047 -2.378; O -2.426 3.069 -4.116; H -1.725 3.471 -3.548; H -2.005 2.232 -4.406; O 3.009 -2.832 -0.921; H 2.304 -2.393 -1.457; H 3.843 -2.596 -1.354; O -1.000 0.652 -4.333; H -1.216 0.397 -3.409; H -1.240 -0.116 -4.874; O -5.032 -0.513 -3.454; H -4.659 0.322 -3.079; H -4.931 -0.427 -4.414; O -3.073 -1.954 -2.147; H -3.797 -1.573 -2.700; H -2.493 -1.182 -1.965; O 0.675 3.529 1.943; H 1.564 3.830 1.701; H 0.772 2.571 2.135; O -3.859 -1.988 0.482; H -4.798 -1.756 0.545; H -3.672 -2.054 -0.488; O -3.773 1.613 -2.200; H -3.418 2.240 -2.880; H -2.985 1.076 -1.973; O -3.449 2.440 0.364; H -3.999 3.139 0.748; H -3.765 2.288 -0.562; O -0.358 3.919 -2.472; H 0.455 3.575 -2.873; H -0.480 3.383 -1.651; O -0.807 -3.184 -3.066; H -1.708 -2.833 -2.859; H -0.754 -3.199 -4.034; O 1.714 0.625 -3.634; H 1.718 1.088 -2.774; H 0.802 0.745 -3.982"}, {"species": "[CeF₄(OH)(H₂O)₂]⁻", "spin": "singlet", "coordination_number": 7, "shape": "pentagonal bipyramidal", "opposite_each_other": ["F and H₂O", "F and H₂O", "F and OH"], "bonds_to_the_centre": [{"donor": "F", "B3LYP-D4_lengths_Å": [2.166, 2.183, 2.183, 2.192], "ωB97M-V_bond_orders": [0.81, 0.76, 0.76, 0.74]}, {"donor": "OH", "B3LYP-D4_lengths_Å": [2.184], "ωB97M-V_bond_orders": [0.99]}, {"donor": "H₂O", "B3LYP-D4_lengths_Å": [2.624, 2.638], "ωB97M-V_bond_orders": [0.27, 0.26]}], "ωB97M-V_charges_e": {"Ce": 1.31, "F, on average": -0.55, "OH": -0.41, "H₂O, on average": 0.14}, "most_positive_proton": {"on": "O", "ωB97M-V_charge_e": 0.424, "B3LYP-D4_bond_length_Å": 0.97}, "ωB97M-V_levels_eV": {"highest filled": -10.763, "lowest empty": -0.488}, "ωB97M-V_dipole_D": 4.48, "ωB97M-V_SMD_solvation_energy_kJ_per_mol": -325.1, "B3LYP-D4_zero_point_energy_kJ_per_mol": 167.7, "symmetry_number": 1, "searched": {"relaxations by the learned potential": 704, "constitutions ranked by DFT": 36, "forms that DFT began to relax": 21}, "other_forms": [{"form": "[CeF₄(OH)(H₂O)]⁻", "spin": "singlet", "shape": "octahedral", "donors": {"F": 4, "OH": 1, "H₂O": 1}, "free_energy_above_it_with_no_outer_waters_kJ_per_mol": {"ωB97M-V": -13.0, "PBE0-D3(BJ)": -20.2, "r²SCAN-D4": -11.3, "LC-ωPBE-D3(BJ)": -22.2}}, {"form": "[CeF₄(OH)]⁻", "spin": "singlet", "shape": "trigonal bipyramidal", "donors": {"F": 4, "OH": 1}, "free_energy_above_it_with_no_outer_waters_kJ_per_mol": {"ωB97M-V": -5.4, "PBE0-D3(BJ)": -17.9, "r²SCAN-D4": -2.3, "LC-ωPBE-D3(BJ)": -19.4}}], "B3LYP-D4_harmonic_wavenumbers_cm⁻¹": "40 45 51 82 103 106 111 119 143 150 155 179 187 193 204 206 259 284 350 363 374 397 425 440 475 498 1547 1559 3762 3762 3780 3845 3846", "B3LYP-D4_atoms_Å": "Ce 0.000 0.000 0.000; F -1.058 0.285 -1.869; F 1.698 1.109 -0.831; F -1.835 0.411 1.108; F -0.650 -2.076 0.183; O 1.181 -0.132 1.832; O -0.289 2.596 0.367; O 1.586 -1.591 -1.357; H 1.159 -2.372 -1.742; H 0.776 -0.594 2.583; H 0.169 3.122 -0.307; H 2.048 -1.155 -2.090; H -1.206 2.914 0.369", "forms_compared_with_outer_waters": {"about": "Each is from its own search, and as DFT left it. Their free energies are by ωB97M-V and B3LYP-D4's vibrations, since the learned potential's were in doubt here.", "forms": [{"form": "[CeF₄(OH)(H₂O)₂]⁻", "spin": "singlet", "shape": "pentagonal bipyramidal", "donors": {"F": 4, "OH": 1, "H₂O": 2}, "free_energy_kJ_per_mol": 0}, {"form": "[CeF₄(OH)(H₂O)]⁻", "spin": "singlet", "shape": "octahedral", "donors": {"F": 4, "OH": 1, "H₂O": 1}, "free_energy_kJ_per_mol": 12}, {"form": "[CeF₄(OH)(H₂O)₂]⁻", "spin": "singlet", "shape": "capped trigonal prismatic", "donors": {"F": 4, "OH": 1, "H₂O": 2}, "free_energy_kJ_per_mol": 12}]}, "its_clusters_with_outer_waters": [{"hydrogen_bonds_given_to_the_outer_waters": 4, "hydrogen_bonds_taken_from_them": 8, "ωB97M-V_charge_on_them_e": -0.2, "B3LYP-D4_bonds_to_the_centre_Å": {"F": [2.175, 2.193, 2.201, 2.238], "OH": [2.177], "H₂O": [2.558, 2.607]}, "ωB97M-V_chemical_potential_less_that_with_no_outer_waters_kJ_per_mol": -19.6}], "the_first_cluster's_B3LYP-D4_atoms_Å": "Ce 0.000 0.000 0.000; F -1.165 0.840 -1.633; F 1.904 1.042 -0.547; F -1.554 0.194 1.547; F -1.074 -1.878 -0.360; O 1.294 -0.905 1.498; O -0.131 2.448 0.729; O 1.253 -1.276 -1.898; H 0.655 -1.949 -2.296; H 0.892 -1.553 2.100; H 0.264 3.163 0.160; H 1.487 -0.682 -2.655; H -1.038 2.732 0.988; O -1.098 -0.219 -4.143; H -1.244 0.203 -3.269; H -0.147 -0.046 -4.304; O 3.247 0.591 2.702; H 3.750 0.985 1.962; H 2.577 0.007 2.264; O 4.230 2.025 0.344; H 3.943 2.892 0.711; H 3.394 1.633 0.004; O 3.063 4.356 1.323; H 2.535 3.887 2.023; H 3.493 5.106 1.760; O 1.676 0.338 -4.081; H 2.386 0.098 -4.695; H 1.916 1.227 -3.717; O -2.742 2.582 1.622; H -2.478 1.638 1.723; H -2.832 2.919 2.526; O 1.121 4.391 -0.686; H 1.510 3.923 -1.455; H 1.862 4.493 -0.047; O -0.886 -2.755 -2.936; H -1.059 -1.928 -3.443; H -1.179 -2.544 -2.024; O 1.559 2.790 2.946; H 2.144 1.994 2.950; H 0.907 2.608 2.232; O 2.210 2.623 -2.660; H 3.180 2.801 -2.629; H 2.068 2.026 -1.889; O 3.624 -2.235 -0.793; H 4.103 -2.659 -1.521; H 2.784 -1.922 -1.200; O 4.926 2.994 -2.166; H 5.512 2.371 -2.623; H 4.808 2.616 -1.260"}], "run_times": ["a search by a learned potential (OrbMol-v2, with a cheap continuum), with single points by B3LYP-D4 in C-PCM water in PySCF, 3 runs (3 to 17 atoms): 18 to 336 s each on 8 vCPUs (AMD EPYC).", "relaxation of the likeliest forms by B3LYP-D4 in C-PCM water, in PySCF, 6 runs (13 to 20 atoms): 310 to 1,436 s each on 8 vCPUs (AMD EPYC, Intel Xeon).", "a search by a learned potential (OrbMol-v2, with a cheap continuum), with single points and forces by B3LYP-D4 in C-PCM water in PySCF, 2 runs (19 to 20 atoms): 398 to 423 s each on 8 vCPUs (Intel Xeon).", "a search by a learned potential (OrbMol-v2, with a cheap continuum and a closed-shell stand-in for the centre), with single points and forces by B3LYP-D4 in C-PCM water in PySCF, 2 runs (19 to 20 atoms): 433 to 584 s each on 8 vCPUs (AMD EPYC).", "relaxation of the likeliest forms by B3LYP-D4 in C-PCM water, in PySCF (3 atoms): 17 s on 4 vCPUs (AMD EPYC).", "vibrations by B3LYP-D4 in C-PCM water, in PySCF, 2 runs (3 to 7 atoms): 5 to 173 s each on 4 vCPUs (AMD EPYC).", "def2-TZVPD single points in PySCF, in four functionals in SMD water, and in ωB97M-V also in C-PCM and a vacuum, 12 runs (3 to 17 atoms): 11 to 593 s each on 4 vCPUs (AMD EPYC, Intel Xeon).", "vibrations by B3LYP-D4 in C-PCM water, in PySCF, 5 runs (10 to 17 atoms): 149 to 537 s each on 16 vCPUs (AMD EPYC, Intel Xeon).", "a search for forms with more bound waters by a learned potential (OrbMol-v2, with a cheap continuum), with single points by B3LYP-D4 in C-PCM water in PySCF, 2 runs (19 to 20 atoms): 99 to 106 s each on 8 vCPUs (AMD EPYC).", "a search of outer waters by a learned potential (OrbMol-v2, with a cheap continuum), 5 runs (46 to 53 atoms): 687 to 994 s each on 32 vCPUs (AMD EPYC).", "relaxation with outer waters by B3LYP-D4 in C-PCM water, in PySCF, 10 runs (46 to 53 atoms): 747 to 2,869 s each on 16 vCPUs (AMD EPYC, Intel Xeon).", "a search of outer waters by a learned potential (OrbMol-v2, with a cheap continuum), with a closed-shell stand-in for the centre, 5 runs (46 to 53 atoms): 792 to 1,177 s each on 32 vCPUs (AMD EPYC, Intel Xeon).", "def2-TZVPD single points in PySCF, in three functionals in SMD water, 2 runs (52 to 53 atoms): 1,055 to 1,121 s each on 32 vCPUs (Intel Xeon).", "def2-TZVPD single points in PySCF, in three functionals in SMD water, 3 runs (46 to 49 atoms): 1,192 to 1,802 s each on 16 vCPUs (AMD EPYC, Intel Xeon).", "vibrations with outer waters by B3LYP-D4 in C-PCM water, in PySCF, 10 runs (46 to 53 atoms): 1,624 to 3,899 s each on 32 vCPUs (AMD EPYC, Intel Xeon).", "a search by a learned potential (OrbMol-v2, with a cheap continuum and a closed-shell stand-in for the centre), with single points by B3LYP-D4 in C-PCM water in PySCF (16 atoms): 248 s on 8 vCPUs (AMD EPYC)."]}